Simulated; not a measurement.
{"formula": "AuTaS3", "space_group": "Pnma", "property": "relaxed structure and formation energy", "method": {"name": "r²SCAN", "program": "dft", "known_error": "On compounds other than oxides and halides in our tests, it missed measured formation enthalpies by 0.06 eV per atom and volumes by 1.6% on average. Its competing phases and elements may have used any of our builds. Put on one zero, their energies agreed within 0.13 meV per atom in nine of ten, but about one magnetic run in fifty ended in another state."}, "notes": ["A learned potential took the relaxation's first steps, and DFT finished it. No distortion of lower symmetry was looked for, except any that an order of spins or orbitals brings, so the crystal may be unstable against one.", "The values with spin–orbit coupling rest on a further run, with no atom moved. All the others leave it out.", "The hull is built from a list of measured and predicted phases of these elements, in the same method. Most of those were relaxed by a learned potential and then loosely by DFT, which in a few left the potential's cell as it was.", "In our tests the cohesive energies of 22 transition metals missed by 0.4 eV per atom on average, and a compound carries its elements' errors in proportion.", "A label such as S1 counts that element's sites, in the structure's order.", "The formation energy is relative to fcc Au, bcc Ta and orthorhombic S₈."], "caution": "Some of these results are doubtful; see the notes after them.", "values": {"formation_energy_eV_per_atom": -0.689, "energy_above_hull_meV_per_atom": 84, "cohesive_energy_eV_per_atom": 4.74, "band_gap_eV": 0.46, "gap_is_direct": true, "least_direct_gap_eV": 0.46, "density_g_per_cm3": 7.2, "volume_Å3_per_atom": 21.86, "magnetic_order": "none", "formation_energy_with_spin_orbit_eV_per_atom": -0.687, "band_gap_with_spin_orbit_eV": 0.43, "least_direct_gap_with_spin_orbit_eV": 0.45, "dimensions_of_bonding": 3, "is_polar": false, "nearest_neighbours_Å": {"Ta–S": 2.29, "Au–S": 2.42}, "neighbours": {"Au": "4 S (1 at 2.42, 1 at 2.47 and 2 at 2.53 Å) and 2 Ta at 2.93 Å [AuS₄, with angles of 90, 102, 116 and 125°]", "Ta": "6 S at 2.29 to 2.71 Å and 2 Au at 2.93 Å [TaS₆ octahedron, uneven bonds, angles 75 to 110°]", "S1": "2 Ta at 2.45 Å and 1 Au at 2.47 Å", "S2": "1 Au at 2.42 Å and 3 Ta (2 at 2.56 and 1 at 2.71 Å)", "S3": "1 Ta at 2.29 Å and 2 Au at 2.53 Å"}, "shortest_distances_of_other_pairs_Å": {"Au–Au": 3.57, "Ta–Ta": 3.57}, "lowest_mixture_of_other_formulas": [{"formula": "TaS3", "space_group": "C2/m", "share_of_atoms": 0.4, "formation_energy_eV_per_atom": -0.946}, {"formula": "Au2S", "space_group": "Pn-3m", "share_of_atoms": 0.3, "formation_energy_eV_per_atom": -0.112, "structure_is_from": "the Materials Project"}, {"formula": "TaS2", "space_group": "P6_3/mmc", "share_of_atoms": 0.3, "formation_energy_eV_per_atom": -1.2, "structure_is_from": "the Materials Project"}], "energy_above_that_mixture_meV_per_atom": 84}, "structure": {"cell": {"a": 10.029, "b": 3.566, "c": 12.223}, "sites": [["Au", "4c", 0.2481, 0.25, 0.2211], ["Ta", "4c", 0.3876, 0.25, 0.8759], ["S", "4c", 0.2705, 0.25, 0.4222], ["S", "4c", 0.4329, 0.25, 0.0943], ["S", "4c", 0.4266, 0.25, 0.6914]], "relaxed_in": "r²SCAN", "before_relaxation": {"source": "a calculated one from the Open Quantum Materials Database", "space_group": "Pnma", "cell": {"a": 10.049, "b": 3.571, "c": 12.223}, "sites": [["Au", "4c", 0.2374, 0.25, 0.2136], ["Ta", "4c", 0.3919, 0.25, 0.8733], ["S", "4c", 0.268, 0.25, 0.4168], ["S", "4c", 0.4293, 0.25, 0.0924], ["S", "4c", 0.4377, 0.25, 0.6877]]}}, "notes_on_the_results": {"notes": ["With a gap as narrow as this crystal's, r²SCAN can put the wrong valley lowest, as it does in Ge.", "Through its 4 S, Au shares edges with 2 Ta, and corners with 2 Au (Au–S–Au 90°) and 3 Ta. Through its 6 S, Ta shares edges with 2 Au and 4 Ta, and corners with 3 Au.", "Another structure of this formula, one built by analogy with a form of AgTaS₃, in space group Cmcm, lies 42 meV per atom below the crystal. That structure has a formation energy of −0.730 eV per atom and 18.6 Å³ per atom, and is listed with 10 atoms in its primitive cell. On its own mesh of k-points, that structure's gap is zero in r²SCAN.", "No moments survive from a start with parallel spins.", "The band gap is direct, at Γ.", "Spin–orbit coupling changes the gap by at most a third, and on average narrows the direct gaps by under a third of the least one, so the bands are taken not to be inverted by it.", "In r²SCAN, a gap as narrow as this crystal's is often half the real one, or less."]}, "run_times": {"relaxation_and_ground_state": ["The learned potential PET-MAD, first guess at the structure, which DFT may not use (20 atoms): 15 s on 4 vCPUs (AMD EPYC).", "r²SCAN single point, 3 runs (20 atoms): from 25 s (32 k-points) to 43 s (96 k-points) on 4 vCPUs (Intel Xeon), summing to 99 s.", "r²SCAN single point (20 atoms, 108 k-points): 22 s on 16 vCPUs (Intel Xeon).", "r²SCAN relaxation (20 atoms, 48 k-points, 8 steps): 15 s on 16 vCPUs (Intel Xeon).", "r²SCAN single point with band energies (20 atoms, 60 k-points, bands at 87 k-points): 19 s on 16 vCPUs (Intel Xeon).", "r²SCAN single point with band energies (20 atoms, 60 k-points, bands at 4 k-points): 29 s on 4 vCPUs (Intel Xeon).", "r²SCAN+SOC single point with band energies, 2 runs (20 atoms, 32 k-points): 14 s (bands at 10 k-points) and 78 s (with a search for the band edges over many further k-points) on 16 vCPUs.", "Together these used 49 vCPU-minutes."]}}